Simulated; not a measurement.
{"formula": "KSn2(PO4)3", "space_group": "R-3c", "property": "elastic stiffness", "method": {"name": "r²SCAN, from the stresses under strains of about 1% with the atoms relaxed, at 0 K", "program": "dft", "known_error": "In our tests of r²SCAN on semiconductors and insulators without moments, the bulk modulus was typically 6% from the measured one (167 crystals), and the shear modulus 4%, mostly too high (57)."}, "notes": ["The constants are the independent ones, in Voigt's notation, with x along a and y in the plane of a and b.", "The first three moduli are a polycrystal's, as Hill's means of Reuss's and Voigt's bounds, and they give the sound speeds and the Debye temperature. The hydrostatic bulk modulus is a single crystal's, in the limit of zero pressure. The minimum conductivity is Cahill's estimate of what vibrations alone would carry in the same solid fully disordered, at high temperature, and isn't the crystal's.", "An elastically stable crystal can still have unstable vibrations.", "The values leave out spin–orbit coupling.", "The remaining notes are on the crystal's structure and ground state.", "The gap in r²SCAN is typically 20 to 30% too narrow, by our tests."], "caution": "The crystal's structure or ground state is in some doubt; see the notes after the results.", "structure": {"cell": {"a": 8.552, "c": 23.658}, "sites": [["K", "6b", 0, 0, 0], ["Sn", "12c", 0, 0, 0.1513], ["P", "18e", 0.2883, 0, 0.25], ["O", "36f", 0.0252, 0.1944, 0.9035], ["O", "36f", 0.0556, 0.2188, 0.1984]], "relaxed_in": "r²SCAN", "starting_structure": "a calculated one from the Materials Cloud three-dimensional crystals database, as copied in the data set Massive Atomic Diversity"}, "values": {"bulk_modulus_GPa": 131, "shear_modulus_GPa": 50.3, "young_modulus_GPa": 134, "poisson_ratio": 0.33, "elastically_stable": true, "elastic_constants_GPa": {"C11": 191, "C12": 96.3, "C13": 104, "C33": 185, "C44": 65.9, "C14": -17.6}, "density_g_per_cm3": 3.73, "hydrostatic_bulk_modulus_GPa": 131, "bulk_modulus_bounds_GPa": [131, 131], "shear_modulus_bounds_GPa": [47.3, 53.3], "universal_anisotropy_index": 0.63, "bulk_over_shear_modulus": 2.6, "young_moduli_along_x_y_z_GPa": [114, 114, 109], "longitudinal_sound_speed_km_per_s": 7.28, "transverse_sound_speed_km_per_s": 3.67, "mean_sound_speed_km_per_s": 4.12, "debye_temperature_K": 510, "minimum_lattice_thermal_conductivity_W_per_m_K": 1.4}, "measured": ["Measured on KSn2(PO4)3 (NASICON type, R-3): density 3.9443 g/cm³ (single crystal, 298 K, X-ray density, single-crystal X-ray diffraction)."], "ground_state": {"method": "r²SCAN", "program": "dft", "energy_above_hull_meV_per_atom": 8, "magnetic_order": "none"}, "notes_on_the_results": {"notes": ["The remaining notes are on the crystal's structure and ground state.", "The crystal lies 8 meV per atom above another structure of this formula, a measured one (COD 2230978) in space group R-3."]}, "run_times": {"this_property": ["r²SCAN relaxation in a fixed cell for the elastic constants, 5 runs (36 atoms, 50 k-points): from 14 s (2 steps) to 44 s (7 steps) on 16 vCPUs (AMD EPYC), summing to 2.7 min."]}}